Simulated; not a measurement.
{"formula": "Zr4ZnSn", "space_group": "P4/mcc", "property": "orbital make-up of the electronic states", "method": {"name": "r²SCAN, with Löwdin's projections of the states", "program": "our DFT code", "known_error": "In our tests on 61 crystals, our DFT code and VASP agreed within 0.05 eV on a centre and 1 point on a share nine times in ten, but another choice of orbitals often changes a share by 10 to 60% of itself, and typically moves a centre by 0.1 eV, or by 0.3 for an early metal's d and 0.7 for a metal's p."}, "notes": ["Our DFT code projects the states on free atoms' orbitals, made orthogonal by Löwdin's method, and our own script averages over energy, so counts and shares are approximate.", "A shell's centre is the mean energy of the middle 80% of its filled states, over all its element's atoms, and its marks are the means around their 10% and 90% points. Its count includes its share of the bonds, so a formally empty shell has one too.", "In our tests against measurement (in arXiv:1505.05245 and arXiv:2007.11150), r²SCAN put the d states of Zn and Cd 1.6 to 3.2 eV too high.", "Energies are from the Fermi level, and states are counted down to −17 eV. A shell may have gaps between its marks, so its centre is a mean and needn't be a level. Weight in a distant band can pull a mark far out, and the centre too.", "Densities of states are of both spins, and are converged to about 5%, except beside narrow peaks and in dips. Those at the Fermi level are averaged over about 0.1 eV, so beside a steep edge they take in its tail.", "The rest of the states lies in shells that aren't named, such as most elements' outer s, or in no orbital, as between the atoms. Most metals' empty p shells aren't projected on, so their neighbours' counts and shares take in part of that weight.", "These states are calculated without spin–orbit coupling, which would split Sn 5p."], "structure": {"cell": {"a": 6.779, "c": 5.626}, "sites": [["Zr", "8m", 0.1428, 0.3397, 0], ["Zn", "2a", 0, 0, 0.25], ["Sn", "2c", 0.5, 0.5, 0.25]], "relaxed_in": "r²SCAN", "starting_structure": "a calculated one from the Alexandria database"}, "values": {"filled_shells": {"Zr 4d": {"electrons_per_atom": 3.2, "centre_eV": -1.15, "lower_mark_eV": -3.6, "upper_mark_eV": -0.3}, "Zn 3d": {"electrons_per_atom": 9.9, "centre_eV": -7.04, "lower_mark_eV": -7.3, "upper_mark_eV": -6.8}, "Sn 5s": {"electrons_per_atom": 1.3, "centre_eV": -7.89, "lower_mark_eV": -9.8, "upper_mark_eV": -3.3}, "Sn 5p": {"electrons_per_atom": 3.0, "centre_eV": -2.78, "lower_mark_eV": -6.1, "upper_mark_eV": -0.9}}, "states_at_the_fermi_level_per_eV_per_atom": 0.97, "mean_states_per_eV_per_atom_in_ranges_from_the_fermi_level": {"−1.5 to 0 eV": 1.25, "−0.3 to 0 eV": 1.02, "0 to 0.3 eV": 0.87, "0 to 1.5 eV": 0.67}, "shares_at_the_fermi_level_percent": {"Zr 4d": 82, "Sn 5p": 3, "Zn 3d": 1, "the rest": 15}, "states_at_the_fermi_level_per_eV_per_atom_of_its_element": {"Zr 4d": 1.19, "Zn 3d": 0.031, "Sn 5s": 0.018, "Sn 5p": 0.16}}, "ground_state": {"method": "r²SCAN", "program": "our DFT code", "energy_above_hull_meV_per_atom": 68, "magnetic_order": "none"}, "notes_on_the_results": {"notes": ["Within 1.5 eV of the Fermi level the density of states, per eV and atom and averaged over about 0.1 eV, is highest (1.66) at −0.80 eV. It stays above half of that from −1.33 to +0.18 eV. Within 1.5 eV of the Fermi level it is lowest (0.43) at +0.55 eV."]}, "run_times": {"this_property": ["Our DFT code, r²SCAN single point with density of states (12 atoms, 252 k-points, 1,200-point k-mesh for the density of states): 40 s on 16 vCPUs (Intel Xeon)."]}}